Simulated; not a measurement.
{"formula": "ZrMnAu4", "space_group": "P4/mmm", "property": "electric field gradients and quadrupole couplings", "method": {"name": "r²SCAN", "program": "dft", "known_error": "These runs use the DFT code's usual PAW data, as the ground state did."}, "notes": ["The gradients are for atoms at rest. Vzz is the tensor's principal value of largest size. A coupling is the size of eQVzz/h, for the isotope's tabulated quadrupole moment Q (Stone, IAEA, INDC(NDS)-0833, 2021). A site's number counts its element's sites in the structure's order.", "Spin–orbit coupling is left out, which can move the gradients at and beside Au. In our tests it moved some heavy elements' by next to nothing, and Bi's in Bi₂Se₃ by over half.", "The gradients are those of the magnetic state, whose order, uneven filling of the orbitals or slight distortion can give a site a gradient or an asymmetry that the structure's symmetry forbids. Where it makes a site's atoms differ, the largest is given. An NQR line leaves out the hyperfine field of that order, which would split it.", "The remaining notes are on the crystal's structure and ground state.", "r²SCAN can give a metal moments that are too large, or that the real one lacks, and can choose the wrong order."], "caution": "Some of these results are doubtful; see the notes after them.", "values": {"sites": {"Zr": {"Vzz_1e21_V_per_m2": null}, "Mn": {"Vzz_1e21_V_per_m2": -0.64, "asymmetry": 0.0, "isotope": "55Mn", "quadrupole_coupling_size_MHz": 5.14, "highest_NQR_line_MHz": 1.54}, "Au1": {"Vzz_1e21_V_per_m2": -13.2, "asymmetry": 0.0, "Vzz_axis": "along c (along its bonds to Au and Zr)", "isotope": "197Au", "quadrupole_coupling_size_MHz": 174, "highest_NQR_line_MHz": 87.0}, "Au2": {"Vzz_1e21_V_per_m2": -4.87, "asymmetry": 0.0, "Vzz_axis": "along c (along its bonds to Au and Mn)", "isotope": "197Au", "quadrupole_coupling_size_MHz": 64.4, "highest_NQR_line_MHz": 32.2}}}, "structure": {"cell": {"a": 3.493, "c": 8.799}, "sites": [["Zr", "1a", 0, 0, 0], ["Mn", "1d", 0.5, 0.5, 0.5], ["Au", "2g", 0, 0, 0.3418], ["Au", "2h", 0.5, 0.5, 0.1734]], "relaxed_in": "r²SCAN", "starting_structure": "a calculated one from the Open Quantum Materials Database"}, "ground_state": {"method": "r²SCAN", "program": "dft", "energy_above_hull_meV_per_atom": 31, "magnetic_order": "ferromagnetic"}, "notes_on_the_results": {"notes": ["In 10²¹ V/m², Vzz comes out as +0.08 (asymmetry 0.00) at Zr. That isn't given as a value, since it changes much with the k-points.", "By Löwdin's projections in the DFT code, Au1's d orbitals hold 9.71 electrons, and dxy + dx²−y² − (dxz + dyz)/2 − dz² is +0.04, with z along the axis of Vzz; Au2's d orbitals hold 9.60 electrons, and dxy + dx²−y² − (dxz + dyz)/2 − dz² is +0.01, with z along the axis of Vzz. These counts move charge from anions to cations, so they compare only between sites with like neighbours, and to about 0.03 electron. A positive imbalance makes Vzz more positive, but uneven p orbitals, which aren't counted, often outweigh it.", "The gradient at Au1 and Au2 is less sure than the known error says. Those of linear gold(I) were 11 to 38% too small, and those of square-planar gold(III) up to 1.9 mm/s off, most of all where the measured one is near zero.", "At Mn, a coarser mesh of k-points may change the gradient by up to a quarter, or by 0.04 × 10²¹ V/m² where it is small."]}, "run_times": {"this_property": ["r²SCAN single point with electric field gradients (6 atoms, 3,888 k-points, spin-polarised): 64 s on 16 vCPUs (Intel Xeon).", "r²SCAN single point with electric field gradients on a coarser k-mesh as a check (6 atoms, 1,620 k-points, spin-polarised): 79 s on 4 vCPUs (Intel Xeon).", "r²SCAN single point (6 atoms, 784 k-points, spin-polarised): 63 s on 4 vCPUs (AMD EPYC).", "Together these used 27 vCPU-minutes."]}}